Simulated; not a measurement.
{"reaction": "AlMe2Br → AlMe2 + Br", "what": "Loss of Br from bromodimethylaluminium as a radical, in the gas", "ligands": {"Me": "methyl"}, "about": "Each species is calculated as one uncharged molecule in vacuum, in its lowest form found, whatever its form in a real solid, liquid or vapour. Molecules are chosen to fill series, and some have never been made.", "series": ["Loss of Br from MMe2Br as a radical, in the gas", "Loss of X from AlMe2X as a radical, in the gas", "Loss of Br from AlBrZ2 as a radical, in the gas"], "method": {"program": "The DFT code, in Gaussian basis sets, with all electrons and scalar relativity (X2C).", "structures": "Shapes, conformers and spins were searched with the learned potential OrbMol-v2. The lowest few of each spin were then relaxed in PBE0-D3(BJ), which also gave the harmonic vibrations. That used x2c-TZVPPall on C and H, and the energies' basis on other atoms.", "energies": "Single points on those structures, each with a search for lower electronic states, in x2c-TZVPPall (quadruple zeta from K on) with added diffuse functions, and with no counterpoise correction. Open shells are unrestricted, and so is a singlet where that lowers it. Each species has the spin that is lowest in ωB97M-V, which is the main method. ωB97M(2) is a double hybrid.", "CCSD(T)": "On restricted Hartree–Fock orbitals, in x2c-TZVPPall, plus MP2's change on going to x2c-QZVPPall with added diffuse functions. Hf to Hg instead have cc-pwCVTZ-PP and cc-pwCVQZ-PP, with core potentials. The valence is correlated, with any shells just under it, and the rest is frozen. It isn't extrapolated to a complete basis.", "thermal_terms": "An ideal gas at 1 bar, of rigid rotors with PBE0-D3(BJ)'s unscaled harmonic vibrations. The entropy of modes under about 100 cm⁻¹ is damped by Grimme's formula. Only one conformer counts, so entropies and free energies of floppy molecules are rough. All the methods share these terms, and the spin–orbit shift.", "charges_and_bond_orders": "Intrinsic charges and spin populations come from the DFT code's own form of intrinsic atomic orbitals, and bond orders are Wiberg–Mayer indices in similar orbitals.", "spin_orbit_coupling": "Only degenerate radicals' first-order lowering is counted, from their PBE0 orbitals, or for a free atom from the DFT code's built-in PBE atom."}, "check_against_measurements": "This reaction counts as unchecked, as the check had too few cases like it. On 36 measured main-group bond enthalpies (nearly all to H, halogens or alkyls, and none of them to Ga or In), ωB97M-V is off by a mean of 10 kJ/mol (3.1%), and passes the marks that were set beforehand.", "check_of_the_search": "Of 139 random reactions that were searched again, with 2.5 times the effort and other random starts, 0 of 263 species and 2 of 32 saddles came out over 4 kJ/mol lower. The largest fall in a barrier was 41 kJ/mol (13%). The reaction enthalpies moved by a mean of 0.1 kJ/mol (0.04%). That leaves out 1 whose repeat hadn't ended.", "products_less_reactants": {"enthalpy_at_298_K_kJ_per_mol": {"ωB97M-V": 443.9, "PBE0-D3(BJ)": 432.9, "r²SCAN-D4": 437.2, "ωB97M(2)": 446.7, "CCSD(T)": 444.1}, "agreement": "The 5 values agree on its sign. They span 14 kJ/mol, or 3% of ωB97M-V's.", "its_parts_kJ_per_mol": {"ωB97M-V electronic energy": 463.8, "spin–orbit shift": -15.4, "PBE0-D3(BJ) zero-point energy": -6.5, "heating to 298 K": 2.1}, "PBE0-D3(BJ)_entropy_at_298_K_J_per_mol_K": 125, "ωB97M-V_Gibbs_energy_at_1_bar_kJ_per_mol": {"298 K": 407, "500 K": 381, "700 K": 355}, "D3(BJ)_dispersion's_part_of_PBE0's_value_kJ_per_mol": 4.8}, "the_broken_bond_in_PBE0-D3(BJ)": {"ligand": "Br", "distances_Å": {"Al–Br": 2.271}, "bond_order": 1.0, "relaxed_force_constant_N_per_m": 194, "ligand's_intrinsic_charge_e": -0.33, "ligand's_Bader_charge_e": -0.82, "electronic_energy_to_part_the_unrelaxed_fragments_kJ_per_mol": 455, "their_relaxation_afterwards_kJ_per_mol": {"the rest": -3, "the ligand": 0}}, "ceilings_on_the_rate": {"method": "A rough ceiling, as no path was searched: the equilibrium constant, times the rate at which the two products would rejoin if every collision of hard spheres 5 Å across did so, and at most kT/h. A barrier to rejoining, a change of spin or the need to line up makes the real rate lower, perhaps by powers of ten. It's the forward rate alone, in the high-pressure limit, so a small molecule at a reactor's pressure can be far slower, and a surface far faster. The rates aren't checked against measurements, and an error of 10 kJ/mol changes one 8-fold at 300 °C. The methods share their entropies, whose error can be tenfold too, and isn't in the spread.", "200 °C": {"log10_of_the_rate_per_s": {"ωB97M-V": -32.6, "PBE0-D3(BJ)": -31.4, "r²SCAN-D4": -31.9, "ωB97M(2)": -32.9, "CCSD(T)": -32.6}, "spread_across_methods_in_powers_of_ten": 1.5, "in_ωB97M-V": {"set_by": "the products' parting", "ΔH_kJ_per_mol": 444, "log10_of_the_prefactor_of_exp(−ΔH/RT)_per_s": 16.4}}, "300 °C": {"log10_of_the_rate_per_s": {"ωB97M-V": -24.1, "PBE0-D3(BJ)": -23.1, "r²SCAN-D4": -23.5, "ωB97M(2)": -24.3, "CCSD(T)": -24.1}, "spread_across_methods_in_powers_of_ten": 1.3, "in_ωB97M-V": {"set_by": "the products' parting", "ΔH_kJ_per_mol": 444, "log10_of_the_prefactor_of_exp(−ΔH/RT)_per_s": 16.4}}, "400 °C": {"log10_of_the_rate_per_s": {"ωB97M-V": -18.1, "PBE0-D3(BJ)": -17.3, "r²SCAN-D4": -17.6, "ωB97M(2)": -18.3, "CCSD(T)": -18.1}, "spread_across_methods_in_powers_of_ten": 1.1, "in_ωB97M-V": {"set_by": "the products' parting", "ΔH_kJ_per_mol": 444, "log10_of_the_prefactor_of_exp(−ΔH/RT)_per_s": 16.3}}}, "species": [{"species": "AlMe2Br", "name": "bromodimethylaluminium", "formula": "C2H6AlBr", "spin": "singlet", "starts_relaxed": {"by the learned potential": 16, "by DFT, until clearly higher": 1}, "in_PBE0-D3(BJ)": {"bonds_to_the_centre": [{"ligand": "Me", "count": 2, "distances_Å": {"Al–C": 1.942}, "bond_order": 0.83, "relaxed_force_constant_N_per_m": 237, "ligand's_intrinsic_charge_e": -0.37}, {"ligand": "Br", "count": 1, "distances_Å": {"Al–Br": 2.271}, "bond_order": 1.0, "relaxed_force_constant_N_per_m": 194, "ligand's_intrinsic_charge_e": -0.33}], "angles_degrees": {"Br–Al–C": [117], "C–Al–C": [126]}, "centre's_charge_e": {"intrinsic": 1.07, "Bader": 2.29}, "dipole_moment_D": 2.14, "highest_filled_level_eV": -7.76, "orbital_gap_eV": 6.97, "zero_point_energy_kJ_per_mol": 189.0, "entropy_at_298_K_J_per_mol_K": 362, "strongest_harmonic_infrared_bands_[cm⁻¹,km/mol]": [[360, 38], [687, 55], [723, 92], [746, 158], [1219, 46]], "atoms_Å": "Al 0.000 0.000 0.000; C -1.172 -0.547 -1.448; H -1.976 -1.202 -1.109; H -0.615 -1.059 -2.238; H -1.633 0.333 -1.908; C 1.740 0.838 -0.199; H 2.164 0.688 -1.195; H 2.450 0.464 0.542; H 1.656 1.918 -0.037; Br -0.742 -0.313 2.123"}}, {"species": "AlMe2", "name": "dimethylaluminium", "formula": "C2H6Al", "spin": "doublet", "⟨S²⟩_in_ωB97M-V": 0.751, "starts_relaxed": {"by the learned potential": 16, "by DFT, until clearly higher": 1}, "in_PBE0-D3(BJ)": {"bonds_to_the_centre": [{"ligand": "Me", "count": 2, "distances_Å": {"Al–C": 1.969}, "bond_order": 0.87, "relaxed_force_constant_N_per_m": 207, "ligand's_intrinsic_charge_e": -0.38}], "angles_degrees": {"C–Al–C": [118]}, "centre's_charge_e": {"intrinsic": 0.76, "Bader": 1.49}, "centre's_intrinsic_spin_population": 0.82, "dipole_moment_D": 0.43, "highest_filled_level_eV": -4.98, "orbital_gap_eV": 3.22, "zero_point_energy_kJ_per_mol": 182.5, "entropy_at_298_K_J_per_mol_K": 312, "strongest_harmonic_infrared_bands_[cm⁻¹,km/mol]": [[672, 60], [738, 74], [1185, 15], [3021, 20], [3096, 20]], "atoms_Å": "Al 0.000 0.000 0.000; C 1.318 0.238 1.444; H 0.907 0.658 2.362; H 1.767 -0.732 1.685; H 2.128 0.891 1.100; C 0.656 -0.666 -1.733; H 1.182 -1.616 -1.586; H -0.125 -0.820 -2.479; H 1.383 0.043 -2.143"}}, {"species": "Br", "name": "bromine atom", "formula": "Br", "smiles": "[Br]", "spin": "doublet", "⟨S²⟩_in_ωB97M-V": 0.752}], "run_times": ["search over shapes, conformers and spins, with the learned potential OrbMol-v2, 2 runs (9 to 10 atoms): 27 to 30 s each on 4 vCPUs (AMD EPYC).", "PBE0-D3(BJ) relaxations and vibrations, in the DFT code, 3 runs (1 to 10 atoms): 7 to 84 s each on 4 vCPUs (AMD EPYC, Intel Xeon).", "single points in four functionals, with PBE0's charges and bond orders, in the DFT code, 3 runs (1 to 10 atoms): 12 to 77 s each on 4 vCPUs (AMD EPYC, Intel Xeon).", "CCSD(T) in a triple-zeta basis, and MP2 in a quadruple-zeta one, in the DFT code, 2 runs (9 to 10 atoms): 18 to 40 s each on 8 vCPUs (AMD EPYC).", "CCSD(T) in a triple-zeta basis, and MP2 in a quadruple-zeta one, in the DFT code (1 atoms): 4 s on 4 vCPUs (AMD EPYC).", "PBE0-D3(BJ) single points of the two unrelaxed fragments, in the DFT code (9 atoms): 8 s on 4 vCPUs (AMD EPYC)."]}